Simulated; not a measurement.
{"subject": "A step of wet etching: the Ge–O bond of Ge(OH)₃–OGe(OH)₃, attacked in water by water, with 2 further water molecules", "context": "The cluster is a free molecule that stands for one site of GeO₂, with no lattice to hold it. The etchant is met in rinses and every aqueous bath. Clusters and etchants are crossed systematically, so this needn't be a workable etch, and one step's rate isn't a film's etch rate.", "cluster_smiles": "[OH][Ge]([OH])([OH])[O:2][Ge:1]([OH])([OH])[OH]", "etchant_smiles": "[OH2:3]", "numbered_atoms": "1 is the centre, 2 leaves it, and 3 or an atom like it attacks. Protons on N, O, S and halogens are free to move, so the names are of the starting forms.", "total_charge": 0, "method": {"search": "A learned potential (OrbMol-v2), with a correction for the solvent that we fitted to DFT, searched at random for the complexes, intermediates and saddles, with protons passing directly or by way of the other molecules. It kept only paths on which the named etchant breaks the named bond, though a water may bind the centre too, and which leave the cluster's other bonds whole. So an attack by another of the molecules, on another bond or on a capping group may be faster. Most of that search ran on a quicker network that we taught to copy the potential, which then refined the lowest. All structures are closed shells, so no path by way of radicals, or of the solid's own electrons and holes, was searched.", "structures_and_vibrations": "B3LYP-D4 in PySCF, in a C-PCM continuum of water with SMD's radii (but at least 2 Å for metals), then converged the lowest candidates, followed each saddle downhill to both its ends by relaxations in short steps, and gave the vibrations, by differences of its forces. Its basis is def2-SVP on H to F, and def2-TZVP on heavier atoms without the main groups' f functions, with diffuse functions on N, chalcogens and halogens. Every structure, vibration and energy here is from DFT or beyond. ", "energies": "Final energies are single points by PySCF, in the def2-TZVPD basis with density fitting, in SMD's continuum of water at 25 °C, with SMD18's radii for Br and I and at least 2 Å for each metal. Elements past Kr have def2's scalar-relativistic core potentials, and there is no other relativity, no spin–orbit coupling and no counterpoise correction. The second continuum is C-PCM, with 1.2 times the van der Waals radii (1.32 Å for H, and at least 2.4 Å for metals) and no surface tensions. The values in a vacuum are on the same structures. There most ions with two or more negative charges don't bind their last electrons, which only the basis holds in. CCSD(T) is a composite estimate of its basis limit in a vacuum, with ωB97M-V's solvation energy added: Hartree–Fock in quadruple zeta, MP2's correlation extrapolated from triple and quadruple zeta (both by PySCF), and Psi4's DLPNO-CCSD(T) less its local MP2 in triple zeta, with its normal cut-offs, but for a tight one on pairs and looser ones on triples. The bases are jun-cc-pV(n+d)Z for H, B to F and Al to Cl, cc-pwCVnZ for the d block, and aug-cc-pwCVnZ less its highest diffuse shell for the heavier p block, with core potentials from Cu on. The d block's outer cores and the heavier p block's d shells are correlated, and other cores are frozen. On 14 small reactions of ours, the local approximation was 0.014 eV (0.6% of their mean size) from canonical CCSD(T) on average, and at most 0.04 eV (3%), and bound every complex a little too weakly.", "charges_and_bond_orders": "Charges, Wiberg's bond orders (both in intrinsic atomic orbitals) and frontier levels are ωB97M-V's in SMD. Atoms are numbered by their lines in that point's own structure, and angles are in degrees.", "free_energies": "A free energy adds to each method's energy the zero-point and thermal terms of a rigid rotor and harmonic oscillator, with Grimme's free-rotor entropy for soft modes, at 1 mol/L. Each state is the lowest arrangement that was found for it, with no symmetry number or entropy of conformers, so values are for one bond. Changes of conformer and of hydrogen bonds, the moves of protons away from an intermediate's centre or within the reactants' and products' complexes, and a metal's uptake of water are all taken to be fast.", "barriers_and_rates": "The barrier is the largest rise in free energy along the path, from the separate reactants, their complex, or any intermediate that is reached before that rise's top. B3LYP-D4, with estimated thermal terms, judges which minima off the path are so reached. But where such a minimum seemed deep enough to raise the barrier, and its way in lay within about 30 kJ/mol of that top, ωB97M-V at 25 °C settles it for all methods. Every method's barrier is along the path that is lowest by ωB97M-V, which needn't be its own lowest. Rates are Eyring's, with no tunnelling or recrossing. The continuum is that of pure water at 25 °C at every temperature, which is a rough stand-in for a hot or concentrated bath, and its own entropy is counted in the energy. Bringing molecules together costs a gas's entropy here, so a barrier from the separate reactants probably grows too fast with temperature, by roughly 15 kJ/mol in 100 K, and these rates give no reliable activation energy."}, "known_errors": "These calculations missed their check against measurements, in every method. On 31 measured rates of molecules in water, ωB97M-V's barriers are 13 kJ/mol (17%) off on average, which is over a hundredfold in rate. It orders 49 of 53 clearly different pairs of molecules' rates rightly, but its differences are about as far off as the measured ones are large. Against 19 etch rates of Si, Ge and their compounds, each taken as one site's barrier, it's 27 kJ/mol (30%) off, and orders only 16 of 21 clear pairs rightly, so it doesn't predict selectivities. Its 22 activation energies are 30 kJ/mol (51%) too low on average. No molecule tested an oxidation, fluoride's attack on Si, or any bond of Si or Ge but Si–O, and nothing tested HfO₂, ZrO₂, a low-k film or any III–V compound but AlN. In our own tests, three new searches in place of the one, with an earlier and less thorough way of following them up, moved 102 barriers by 4 kJ/mol (6%) on average, 13 of them by over 10, and by at most 26. Converging and vibrating the structures again in a triple-zeta basis on every atom moved 21 smaller cases' barriers by 1.2 kJ/mol (1.4%) on average, and by at most 4. The forces leave out the grid's response. Adding it, on a finer grid, moved 34 structures' free energies by 0.3 kJ/mol on average (0.4% of a typical barrier), and by at most 3.", "separate_reactants": {"about": "The zero of every level is the cluster alone at 1 mol/L, and the etchant together with its waters at 18.4 mol/L, which is pure water's 55.3 shared among such clusters, each in the continuum.", "cluster": {"centre": "Ge6", "centre's_charge": 1.8, "centre's_neighbours": [{"atoms": "Ge6–O5", "group": "O(Ge), which leaves", "length_ang": 1.78, "bond_order": 0.73, "charge": -0.94, "hydrogen_bonds_accepted": 0}, {"atoms": "Ge6–O7", "group": "OH", "length_ang": 1.769, "bond_order": 0.79, "charge": -0.87, "hydrogen_bonds_accepted": 0, "angle_from_the_leaving_atom": 110}, {"atoms": "Ge6–O8", "group": "OH", "length_ang": 1.774, "bond_order": 0.78, "charge": -0.88, "hydrogen_bonds_accepted": 0, "angle_from_the_leaving_atom": 110}, {"atoms": "Ge6–O9", "group": "OH", "length_ang": 1.768, "bond_order": 0.79, "charge": -0.87, "hydrogen_bonds_accepted": 0, "angle_from_the_leaving_atom": 111}], "highest_filled_eV": -11.494, "lowest_empty_eV": 0.254}, "etchant_with_its_waters": {"molecules": "3 H₂O", "highest_filled_eV": -11.383}}, "mechanism": "associative: the centre takes a new group, and the bond breaks afterwards", "lowest_path_found": [{"point": "the reactants' complex", "molecules": "Ge₂H₆O₇ + 3 H₂O", "free_energy_at_25_C_kJ_per_mol": {"ωB97M-V": 6.7, "PBE0-D3(BJ)": 0.6, "r²SCAN-D4": -3.4, "LC-ωPBE-D3(BJ)": 10.7, "ωB97M-V in C-PCM": 9.1}, "energy_without_thermal_terms_by_ωB97M-V_kJ_per_mol": -64.4, "centre": "Ge6", "centre's_charge": 1.78, "centre's_neighbours": [{"atoms": "Ge6–O5", "group": "O(Ge), which leaves", "length_ang": 1.779, "bond_order": 0.73, "charge": -0.94, "hydrogen_bonds_accepted": 0}, {"atoms": "Ge6–O7", "group": "OH", "length_ang": 1.779, "bond_order": 0.76, "charge": -0.86, "hydrogen_bonds_accepted": 1, "angle_from_the_leaving_atom": 110}, {"atoms": "Ge6–O8", "group": "OH", "length_ang": 1.761, "bond_order": 0.81, "charge": -0.88, "hydrogen_bonds_accepted": 0, "angle_from_the_leaving_atom": 113}, {"atoms": "Ge6–O9", "group": "OH", "length_ang": 1.772, "bond_order": 0.79, "charge": -0.86, "hydrogen_bonds_accepted": 0, "angle_from_the_leaving_atom": 108}]}, {"point": "saddle 1", "what": "Between the two ends of its descents, Ge6–O11 forms.", "unstable_mode_per_cm": "43i", "that_mode_mostly_changes": ["Ge6–O11"], "free_energy_at_25_C_kJ_per_mol": {"ωB97M-V": 29.6, "PBE0-D3(BJ)": 32.2, "r²SCAN-D4": 24.0, "LC-ωPBE-D3(BJ)": 37.6, "ωB97M-V in C-PCM": 26.6}, "energy_without_thermal_terms_by_ωB97M-V_kJ_per_mol": -35.7, "centre": "Ge6", "centre's_charge": 1.77, "centre's_neighbours": [{"atoms": "Ge6–O5", "group": "O(Ge), which leaves", "length_ang": 1.763, "bond_order": 0.76, "charge": -0.93, "hydrogen_bonds_accepted": 0}, {"atoms": "Ge6–O7", "group": "OH", "length_ang": 1.776, "bond_order": 0.79, "charge": -0.86, "hydrogen_bonds_accepted": 0, "angle_from_the_leaving_atom": 114}, {"atoms": "Ge6–O8", "group": "OH", "length_ang": 1.791, "bond_order": 0.73, "charge": -0.83, "hydrogen_bonds_accepted": 1, "angle_from_the_leaving_atom": 115}, {"atoms": "Ge6–O9", "group": "OH", "length_ang": 1.809, "bond_order": 0.7, "charge": -0.84, "hydrogen_bonds_accepted": 1, "angle_from_the_leaving_atom": 101}, {"atoms": "Ge6–O11", "group": "OH₂", "length_ang": 2.597, "bond_order": 0.13, "charge": -0.76, "hydrogen_bonds_accepted": 0, "angle_from_the_leaving_atom": 79}]}, {"point": "intermediate 1", "what": "an adduct", "molecules": "Ge₂H₈O₈ + 2 H₂O", "free_energy_at_25_C_kJ_per_mol": {"ωB97M-V": 25.0, "PBE0-D3(BJ)": 25.1, "r²SCAN-D4": 15.0, "LC-ωPBE-D3(BJ)": 31.4, "ωB97M-V in C-PCM": 19.9}, "energy_without_thermal_terms_by_ωB97M-V_kJ_per_mol": -46.7, "centre": "Ge6", "centre's_charge": 1.74, "centre's_neighbours": [{"atoms": "Ge6–O5", "group": "O(Ge), which leaves", "length_ang": 1.791, "bond_order": 0.71, "charge": -0.94, "hydrogen_bonds_accepted": 0}, {"atoms": "Ge6–O7", "group": "OH", "length_ang": 1.845, "bond_order": 0.64, "charge": -0.87, "hydrogen_bonds_accepted": 1, "angle_from_the_leaving_atom": 96}, {"atoms": "Ge6–O8", "group": "OH₂", "length_ang": 2.128, "bond_order": 0.32, "charge": -0.7, "hydrogen_bonds_accepted": 0, "angle_from_the_leaving_atom": 85}, {"atoms": "Ge6–O9", "group": "OH", "length_ang": 1.79, "bond_order": 0.76, "charge": -0.87, "hydrogen_bonds_accepted": 0, "angle_from_the_leaving_atom": 116}, {"atoms": "Ge6–O12", "group": "OH", "length_ang": 1.805, "bond_order": 0.71, "charge": -0.84, "hydrogen_bonds_accepted": 1, "angle_from_the_leaving_atom": 118}]}, {"point": "saddle 2", "what": "Between the two ends of its descents, H21 moves from O11 to O10 and H24 moves from O12 to O11.", "unstable_mode_per_cm": "626i", "that_mode_mostly_changes": ["O10–H21", "O11–H21"], "free_energy_at_25_C_kJ_per_mol": {"ωB97M-V": 57.6, "PBE0-D3(BJ)": 48.8, "r²SCAN-D4": 33.0, "LC-ωPBE-D3(BJ)": 59.3, "ωB97M-V in C-PCM": 56.2}, "energy_without_thermal_terms_by_ωB97M-V_kJ_per_mol": -12.6, "note": "By ωB97M-V, with the thermal terms, it lies under a neighbouring minimum, and so is no barrier from that side.", "centre": "Ge6", "centre's_charge": 1.72, "centre's_neighbours": [{"atoms": "Ge6–O5", "group": "O(Ge), which leaves", "length_ang": 1.821, "bond_order": 0.66, "charge": -0.95, "hydrogen_bonds_accepted": 0}, {"atoms": "Ge6–O7", "group": "OH", "length_ang": 1.814, "bond_order": 0.73, "charge": -0.88, "hydrogen_bonds_accepted": 0, "angle_from_the_leaving_atom": 119}, {"atoms": "Ge6–O8", "group": "OH", "length_ang": 1.897, "bond_order": 0.57, "charge": -0.88, "hydrogen_bonds_accepted": 1, "angle_from_the_leaving_atom": 95}, {"atoms": "Ge6–O9", "group": "OH", "length_ang": 1.835, "bond_order": 0.66, "charge": -0.85, "hydrogen_bonds_accepted": 1, "angle_from_the_leaving_atom": 114}, {"atoms": "Ge6–O12", "group": "OH", "length_ang": 1.911, "bond_order": 0.55, "charge": -0.84, "hydrogen_bonds_accepted": 1, "angle_from_the_leaving_atom": 87}], "other_changing_bonds": [{"atoms": "O10–H21", "length_ang": 1.222, "bond_order": 0.41}, {"atoms": "O11–H21", "length_ang": 1.198, "bond_order": 0.43}, {"atoms": "O11–H24", "length_ang": 1.042, "bond_order": 0.63}, {"atoms": "O12–H24", "length_ang": 1.493, "bond_order": 0.21}]}, {"point": "intermediate 2", "what": "an adduct", "molecules": "Ge₂H₇O₈⁻ + H₃O⁺ + H₂O", "free_energy_at_25_C_kJ_per_mol": {"ωB97M-V": 59.5, "PBE0-D3(BJ)": 54.5, "r²SCAN-D4": 41.0, "LC-ωPBE-D3(BJ)": 63.3, "ωB97M-V in C-PCM": 67.0}, "energy_without_thermal_terms_by_ωB97M-V_kJ_per_mol": -18.2, "centre": "Ge6", "centre's_charge": 1.72, "centre's_neighbours": [{"atoms": "Ge6–O5", "group": "O(Ge), which leaves", "length_ang": 1.898, "bond_order": 0.55, "charge": -0.96, "hydrogen_bonds_accepted": 0}, {"atoms": "Ge6–O7", "group": "OH", "length_ang": 1.807, "bond_order": 0.73, "charge": -0.89, "hydrogen_bonds_accepted": 0, "angle_from_the_leaving_atom": 89}, {"atoms": "Ge6–O8", "group": "OH", "length_ang": 1.866, "bond_order": 0.63, "charge": -0.93, "hydrogen_bonds_accepted": 0, "angle_from_the_leaving_atom": 176}, {"atoms": "Ge6–O9", "group": "OH", "length_ang": 1.846, "bond_order": 0.63, "charge": -0.83, "hydrogen_bonds_accepted": 2, "angle_from_the_leaving_atom": 90}, {"atoms": "Ge6–O10", "group": "OH", "length_ang": 1.848, "bond_order": 0.63, "charge": -0.82, "hydrogen_bonds_accepted": 1, "angle_from_the_leaving_atom": 87}]}, {"point": "saddle 3", "what": "Between the two ends of its descents, Ge6–O5 breaks, H20 moves from O10 to O12 and H23 moves from O12 to O5.", "unstable_mode_per_cm": "548i", "that_mode_mostly_changes": ["O12–H20", "O10–H20"], "free_energy_at_25_C_kJ_per_mol": {"ωB97M-V": 58.6, "PBE0-D3(BJ)": 53.5, "r²SCAN-D4": 37.2, "LC-ωPBE-D3(BJ)": 60.9, "ωB97M-V in C-PCM": 63.9}, "energy_without_thermal_terms_by_ωB97M-V_kJ_per_mol": -8.3, "note": "By ωB97M-V, with the thermal terms, it lies under a neighbouring minimum, and so is no barrier from that side.", "centre": "Ge6", "centre's_charge": 1.72, "centre's_neighbours": [{"atoms": "Ge6–O5", "group": "O(Ge), which leaves", "length_ang": 1.942, "bond_order": 0.5, "charge": -0.94, "hydrogen_bonds_accepted": 1}, {"atoms": "Ge6–O7", "group": "OH", "length_ang": 1.86, "bond_order": 0.63, "charge": -0.93, "hydrogen_bonds_accepted": 0, "angle_from_the_leaving_atom": 178}, {"atoms": "Ge6–O8", "group": "OH", "length_ang": 1.82, "bond_order": 0.69, "charge": -0.86, "hydrogen_bonds_accepted": 1, "angle_from_the_leaving_atom": 87}, {"atoms": "Ge6–O9", "group": "OH", "length_ang": 1.806, "bond_order": 0.73, "charge": -0.89, "hydrogen_bonds_accepted": 0, "angle_from_the_leaving_atom": 89}, {"atoms": "Ge6–O11", "group": "OH", "length_ang": 1.853, "bond_order": 0.61, "charge": -0.82, "hydrogen_bonds_accepted": 2, "angle_from_the_leaving_atom": 87}], "other_changing_bonds": [{"atoms": "O5–H23", "length_ang": 1.586, "bond_order": 0.16}, {"atoms": "O10–H20", "length_ang": 1.188, "bond_order": 0.44}, {"atoms": "O12–H20", "length_ang": 1.231, "bond_order": 0.4}]}, {"point": "the products' complex", "molecules": "2 GeH₄O₄ + 2 H₂O", "free_energy_at_25_C_kJ_per_mol": {"ωB97M-V": 10.7, "PBE0-D3(BJ)": 3.6, "r²SCAN-D4": 1.5, "LC-ωPBE-D3(BJ)": 12.9, "ωB97M-V in C-PCM": 13.0}, "energy_without_thermal_terms_by_ωB97M-V_kJ_per_mol": -52.6, "centre": "Ge6", "centre's_charge": 1.79, "centre's_neighbours": [{"atoms": "Ge6–O5", "group": "OH(Ge), which leaves", "length_ang": 3.725, "bond_order": 0, "charge": -0.85, "hydrogen_bonds_accepted": 1}, {"atoms": "Ge6–O7", "group": "OH", "length_ang": 1.795, "bond_order": 0.71, "charge": -0.84, "hydrogen_bonds_accepted": 1}, {"atoms": "Ge6–O8", "group": "OH", "length_ang": 1.764, "bond_order": 0.8, "charge": -0.89, "hydrogen_bonds_accepted": 0}, {"atoms": "Ge6–O9", "group": "OH", "length_ang": 1.762, "bond_order": 0.81, "charge": -0.89, "hydrogen_bonds_accepted": 0}, {"atoms": "Ge6–O11", "group": "OH", "length_ang": 1.774, "bond_order": 0.78, "charge": -0.87, "hydrogen_bonds_accepted": 0}]}], "barrier": {"at_25_C_kJ_per_mol": {"ωB97M-V": 59.5, "PBE0-D3(BJ)": 54.5, "r²SCAN-D4": 44.4, "LC-ωPBE-D3(BJ)": 63.3, "ωB97M-V in C-PCM": 67.0}, "range_over_the_methods_kJ_per_mol": 22.6, "that_range_as_percent_of_ωB97M-V's_barrier": 38, "by_ωB97M-V_it_runs": "from the separate reactants to intermediate 2", "its_parts_by_ωB97M-V_kJ_per_mol": {"energy_in_a_vacuum": -38.6, "the_continuum": 20.4, "zero_point_energy": 20.0, "thermal_enthalpy": -9.9, "minus_T_times_entropy": 67.7}, "the_same_rise_by_the_structures'_B3LYP-D4_kJ_per_mol": 49.8}, "rates": [{"celsius": 25, "barrier_by_ωB97M-V_kJ_per_mol": 59.5, "log10_of_the_rate_per_second_in_pure_water": {"ωB97M-V": 2.4, "PBE0-D3(BJ)": 3.2, "r²SCAN-D4": 5.0, "LC-ωPBE-D3(BJ)": 1.7, "ωB97M-V in C-PCM": 1.1}}, {"celsius": 80, "barrier_by_ωB97M-V_kJ_per_mol": 71.6, "log10_of_the_rate_per_second_in_pure_water": {"ωB97M-V": 2.3, "PBE0-D3(BJ)": 3.0, "r²SCAN-D4": 5.0, "LC-ωPBE-D3(BJ)": 1.7, "ωB97M-V in C-PCM": 1.2}}, {"celsius": 160, "barrier_by_ωB97M-V_kJ_per_mol": 89.3, "log10_of_the_rate_per_second_in_pure_water": {"ωB97M-V": 2.2, "PBE0-D3(BJ)": 2.8, "r²SCAN-D4": 4.4, "LC-ωPBE-D3(BJ)": 1.7, "ωB97M-V in C-PCM": 1.3}}], "another_path": {"mechanism": "associative: the centre takes a new group, and the bond breaks afterwards", "points": ["the reactants' complex", "saddle 1", "intermediate 1", "saddle 2", "intermediate 2", {"point": "saddle 4", "what": "Between the two ends of its descents, H20 moves from O10 to O11 and H21 moves from O11 to O5.", "unstable_mode_per_cm": "472i", "that_mode_mostly_changes": ["O11–H20", "O10–H20"], "free_energy_at_25_C_kJ_per_mol": {"ωB97M-V": 57.2, "PBE0-D3(BJ)": 52.6, "r²SCAN-D4": 36.1, "LC-ωPBE-D3(BJ)": 59.7, "ωB97M-V in C-PCM": 60.6}, "energy_without_thermal_terms_by_ωB97M-V_kJ_per_mol": -7.9, "note": "By ωB97M-V, with the thermal terms, it lies under a neighbouring minimum, and so is no barrier from that side.", "centre": "Ge6", "centre's_charge": 1.71, "centre's_neighbours": [{"atoms": "Ge6–O5", "group": "O(Ge), which leaves", "length_ang": 1.924, "bond_order": 0.51, "charge": -0.93, "hydrogen_bonds_accepted": 1}, {"atoms": "Ge6–O7", "group": "OH", "length_ang": 1.855, "bond_order": 0.61, "charge": -0.81, "hydrogen_bonds_accepted": 2, "angle_from_the_leaving_atom": 87}, {"atoms": "Ge6–O8", "group": "OH", "length_ang": 1.869, "bond_order": 0.63, "charge": -0.93, "hydrogen_bonds_accepted": 0, "angle_from_the_leaving_atom": 178}, {"atoms": "Ge6–O9", "group": "OH", "length_ang": 1.809, "bond_order": 0.72, "charge": -0.89, "hydrogen_bonds_accepted": 0, "angle_from_the_leaving_atom": 86}, {"atoms": "Ge6–O12", "group": "OH", "length_ang": 1.82, "bond_order": 0.69, "charge": -0.86, "hydrogen_bonds_accepted": 1, "angle_from_the_leaving_atom": 88}], "other_changing_bonds": [{"atoms": "O10–H20", "length_ang": 1.177, "bond_order": 0.45}, {"atoms": "O11–H20", "length_ang": 1.243, "bond_order": 0.39}]}, {"point": "intermediate 3", "what": "an adduct", "molecules": "Ge₂H₈O₈ + 2 H₂O", "free_energy_at_25_C_kJ_per_mol": {"ωB97M-V": 35.2, "PBE0-D3(BJ)": 35.8, "r²SCAN-D4": 25.5, "LC-ωPBE-D3(BJ)": 42.1, "ωB97M-V in C-PCM": 31.7}, "energy_without_thermal_terms_by_ωB97M-V_kJ_per_mol": -33.2, "centre": "Ge6", "centre's_charge": 1.75, "centre's_neighbours": [{"atoms": "Ge6–O5", "group": "OH(Ge), which leaves", "length_ang": 2.192, "bond_order": 0.28, "charge": -0.81, "hydrogen_bonds_accepted": 0}, {"atoms": "Ge6–O7", "group": "OH", "length_ang": 1.799, "bond_order": 0.71, "charge": -0.83, "hydrogen_bonds_accepted": 1, "angle_from_the_leaving_atom": 83}, {"atoms": "Ge6–O8", "group": "OH", "length_ang": 1.787, "bond_order": 0.76, "charge": -0.87, "hydrogen_bonds_accepted": 0, "angle_from_the_leaving_atom": 84}, {"atoms": "Ge6–O9", "group": "OH", "length_ang": 1.804, "bond_order": 0.7, "charge": -0.84, "hydrogen_bonds_accepted": 1, "angle_from_the_leaving_atom": 82}, {"atoms": "Ge6–O10", "group": "OH", "length_ang": 1.823, "bond_order": 0.69, "charge": -0.91, "hydrogen_bonds_accepted": 0, "angle_from_the_leaving_atom": 177}]}, {"point": "saddle 5", "what": "Between the two ends of its descents, Ge6–O5 breaks.", "unstable_mode_per_cm": "76i", "that_mode_mostly_changes": ["O5–Ge6"], "free_energy_at_25_C_kJ_per_mol": {"ωB97M-V": 35.2, "PBE0-D3(BJ)": 36.5, "r²SCAN-D4": 27.1, "LC-ωPBE-D3(BJ)": 42.7, "ωB97M-V in C-PCM": 31.5}, "energy_without_thermal_terms_by_ωB97M-V_kJ_per_mol": -32.3, "centre": "Ge6", "centre's_charge": 1.76, "centre's_neighbours": [{"atoms": "Ge6–O5", "group": "OH(Ge), which leaves", "length_ang": 2.357, "bond_order": 0.21, "charge": -0.82, "hydrogen_bonds_accepted": 0}, {"atoms": "Ge6–O7", "group": "OH", "length_ang": 1.798, "bond_order": 0.71, "charge": -0.83, "hydrogen_bonds_accepted": 1, "angle_from_the_leaving_atom": 80}, {"atoms": "Ge6–O8", "group": "OH", "length_ang": 1.808, "bond_order": 0.71, "charge": -0.9, "hydrogen_bonds_accepted": 0, "angle_from_the_leaving_atom": 177}, {"atoms": "Ge6–O9", "group": "OH", "length_ang": 1.792, "bond_order": 0.72, "charge": -0.84, "hydrogen_bonds_accepted": 1, "angle_from_the_leaving_atom": 79}, {"atoms": "Ge6–O10", "group": "OH", "length_ang": 1.779, "bond_order": 0.77, "charge": -0.86, "hydrogen_bonds_accepted": 0, "angle_from_the_leaving_atom": 81}]}, "the products' complex"], "barrier_at_25_C_kJ_per_mol": {"ωB97M-V": 59.5, "PBE0-D3(BJ)": 54.5, "r²SCAN-D4": 44.4, "LC-ωPBE-D3(BJ)": 63.3, "ωB97M-V in C-PCM": 67.0}}, "net_reaction": {"about": "That bond's reaction with the neutral reagent, between separate molecules in the continuum with no explicit water, each at 1 mol/L but for water, which is pure. Against eight measured equilibria, ωB97M-V's net reactions are 28 kJ/mol (109%) too favourable for the four in which HF replaces a borate's OH, and 6 (47%) off on average for the rest.", "smiles": "O + [OH][Ge]([OH])([OH])[O][Ge]([OH])([OH])[OH] >> [OH][Ge]([OH])([OH])[OH] + [OH][Ge]([OH])([OH])[OH]", "free_energy_at_25_C_kJ_per_mol": {"ωB97M-V": -7.4, "PBE0-D3(BJ)": -7.2, "r²SCAN-D4": -7.9, "LC-ωPBE-D3(BJ)": -6.9, "CCSD(T)": -6.5, "ωB97M-V in C-PCM": -3.5}, "energy_without_thermal_terms_by_ωB97M-V_kJ_per_mol": 12.1}, "other_saddles_or_held_points": {"about": "These are the structures' own B3LYP-D4 energies, with no thermal terms, above the reactants' complex. None is on the paths above.", "list": [{"between": ["intermediate 3", "intermediate 1"], "is_a_saddle": true, "energy_kJ_per_mol": 73.0, "changing_bonds_ang": ["O–H 2.08", "O–H 1.12", "O–H 1.32"]}]}, "starts_in_the_search": 9829, "series": ["Ge–OGe(OH)₃, with OH or F on the centre, in which what changes is the number of F groups on the centre", "Ge(OH)₃ bound to a bridge or a halogen, in which what changes is the group that leaves", "M(OH)₃–OM(OH)₃, in which what changes is the element M", "Ge(OH)₃–OGe(OH)₃ with each etchant"], "structures_ang": {"the separate cluster": ["O -1.713 0.677 0.645", "Ge -0.489 -0.357 1.429", "O 0.066 0.239 2.997", "O -1.063 -1.975 1.843", "O 0.837 -0.387 0.258", "Ge 0.955 0.186 -1.424", "O 2.352 1.255 -1.607", "O -0.570 0.955 -1.904", "O 1.410 -1.136 -2.508", "H -2.595 0.633 1.051", "H 0.411 1.146 2.950", "H -1.401 -2.460 1.071", "H 2.268 2.072 -1.087", "H -1.192 0.974 -1.143", "H 0.725 -1.821 -2.571"], "the reactants' complex": ["O 0.781 -2.593 -0.559", "Ge 1.542 -1.002 -0.429", "O 1.636 -0.400 1.239", "O 3.236 -1.100 -0.920", "O 0.712 0.171 -1.480", "Ge -0.853 1.008 -1.356", "O -0.991 1.787 0.237", "O -2.225 -0.067 -1.608", "O -0.972 2.145 -2.710", "O -1.812 -2.108 0.174", "O -0.985 -0.318 2.056", "O 1.444 2.412 1.216", "H -0.182 -2.540 -0.327", "H 0.744 -0.433 1.672", "H 3.349 -1.396 -1.838", "H -0.109 2.130 0.554", "H -2.180 -0.852 -1.006", "H -0.329 2.870 -2.648", "H -2.465 -2.781 0.418", "H -1.639 -1.573 0.986", "H -1.151 0.512 1.550", "H -1.306 -0.161 2.957", "H 2.050 2.824 0.582", "H 1.705 1.464 1.241"], "saddle 1": ["O 0.582 -2.687 -2.143", "Ge -0.270 -1.331 -1.376", "O -1.893 -1.873 -0.938", "O -0.422 0.101 -2.401", "O 0.759 -1.021 0.039", "Ge 0.899 0.359 1.128", "O 1.609 -0.050 2.703", "O -0.526 1.442 1.181", "O 2.171 1.324 0.279", "O -2.858 0.055 0.724", "O -0.875 -1.073 2.373", "O 1.885 1.501 -2.436", "H 0.154 -2.976 -2.965", "H -2.354 -1.190 -0.386", "H 0.438 0.601 -2.474", "H 2.519 0.291 2.753", "H -0.338 2.263 0.695", "H 2.387 2.155 0.734", "H 2.617 1.015 -2.845", "H -3.711 0.512 0.745", "H -0.934 -0.782 3.295", "H -2.159 0.745 0.793", "H 2.067 1.472 -1.465", "H -1.745 -0.852 1.986"], "intermediate 1": ["O -2.244 -1.154 0.944", "Ge -0.674 -1.956 0.783", "O -0.976 -3.600 0.190", "O 0.177 -2.162 2.325", "O 0.357 -1.067 -0.356", "Ge 1.543 0.240 -0.057", "O 2.033 -0.330 1.629", "O 0.972 0.948 -1.981", "O 3.128 0.079 -0.874", "O -1.644 1.236 -2.054", "O -1.826 1.529 0.683", "O 0.933 1.843 0.504", "H -2.146 -0.168 0.907", "H -1.684 -3.632 -0.474", "H 0.934 -1.521 2.312", "H 2.325 0.402 2.194", "H 1.267 0.367 -2.701", "H 3.774 -0.287 -0.248", "H -2.094 0.413 -2.302", "H -0.032 1.025 -2.065", "H -1.848 1.362 -1.096", "H -2.309 2.216 1.167", "H 0.901 2.489 -0.220", "H -0.867 1.729 0.790"], "saddle 2": ["O -2.787 -1.543 1.897", "Ge -1.114 -1.227 1.398", "O -0.779 -2.474 0.156", "O 0.003 -1.335 2.767", "O -0.966 0.312 0.563", "Ge 0.510 1.359 0.363", "O 0.461 3.077 0.947", "O 1.298 0.868 2.017", "O 1.903 0.530 -0.495", "O 0.831 -1.547 -1.788", "O -0.754 -0.073 -2.856", "O -0.205 1.871 -1.333", "H -3.046 -1.026 2.678", "H -0.698 -3.373 0.515", "H 0.620 -0.554 2.657", "H 0.024 3.642 0.291", "H 1.143 1.559 2.679", "H 2.559 0.253 0.165", "H 0.298 -2.006 -1.083", "H 1.354 -0.846 -1.297", "H 0.023 -0.860 -2.393", "H -0.502 0.132 -3.771", "H 0.387 2.486 -1.794", "H -0.563 0.776 -2.282"], "intermediate 2": ["O -1.889 -1.372 0.973", "Ge -2.022 0.285 0.338", "O -3.550 1.001 0.899", "O -2.197 0.292 -1.456", "O -0.629 1.258 0.684", "Ge 1.209 0.875 0.965", "O 1.214 2.059 2.330", "O 3.029 0.614 1.286", "O 0.817 -0.917 1.170", "O 1.491 1.419 -0.779", "O 0.819 -2.191 -1.275", "O 0.201 -0.009 -2.440", "H -0.935 -1.506 1.177", "H -3.657 0.927 1.862", "H -2.905 -0.284 -1.789", "H 0.316 2.411 2.434", "H 3.390 -0.066 0.699", "H 1.541 -1.367 1.635", "H 2.441 1.425 -0.979", "H 0.806 -1.817 -0.358", "H 0.440 -0.944 -2.070", "H 0.106 -2.849 -1.296", "H -0.769 0.122 -2.185", "H 0.735 0.634 -1.824"], "saddle 3": ["O 1.600 1.985 0.148", "Ge 1.442 0.892 -1.250", "O 3.098 0.322 -1.529", "O 0.863 1.730 -2.710", "O 0.323 -0.410 -0.827", "Ge -1.524 -0.042 -0.352", "O -3.291 0.366 0.061", "O -1.654 0.890 -1.910", "O -1.820 -1.819 -0.214", "O 0.627 -0.574 2.688", "O -0.859 0.867 1.120", "O 1.438 -1.983 0.907", "H 0.804 1.855 0.706", "H 3.207 -0.090 -2.402", "H -0.115 1.620 -2.704", "H -3.615 -0.175 0.796", "H -2.529 1.303 -1.984", "H -1.021 -2.325 -0.426", "H 0.001 0.022 2.152", "H 1.073 -1.316 1.874", "H 0.077 -1.073 3.316", "H -1.583 1.326 1.576", "H 1.051 -1.434 0.142", "H 2.406 -1.937 0.823"], "the products' complex": ["O -2.343 0.382 0.752", "Ge -1.894 0.464 -0.954", "O -3.438 0.213 -1.797", "O -1.258 2.031 -1.472", "O -0.668 -0.759 -1.384", "Ge 2.210 1.093 0.086", "O 1.114 2.485 -0.197", "O 1.931 -0.007 -1.264", "O 2.018 0.410 1.699", "O -0.542 -2.927 0.280", "O 3.913 1.590 0.087", "O -0.333 -0.882 2.092", "H -1.630 -0.030 1.305", "H -3.371 0.364 -2.754", "H -0.397 2.230 -1.024", "H 1.041 3.077 0.571", "H 0.975 -0.272 -1.338", "H 1.152 -0.059 1.831", "H -0.357 -1.716 1.565", "H -1.312 -3.514 0.352", "H 4.167 2.055 -0.727", "H 0.211 -3.514 0.101", "H -0.483 -1.141 3.014", "H -0.702 -1.575 -0.824"], "saddle 4": ["O -0.103 -1.575 3.012", "Ge 0.879 -1.196 1.580", "O 0.731 -2.439 0.307", "O 2.542 -1.196 2.196", "O 0.388 0.360 0.904", "Ge -1.370 0.631 0.170", "O -0.912 -0.600 -1.141", "O -3.106 0.842 -0.489", "O -0.875 2.355 -0.065", "O 1.221 0.001 -2.484", "O 2.205 1.280 -0.688", "O -2.041 -0.015 1.734", "H -0.973 -1.144 2.856", "H 0.137 -2.073 -0.384", "H 3.200 -1.196 1.481", "H -1.683 -0.811 -1.692", "H -3.107 1.203 -1.389", "H -1.622 2.863 -0.418", "H 1.746 -0.799 -2.657", "H 1.762 0.649 -1.664", "H 1.520 1.022 0.020", "H 2.107 2.234 -0.842", "H 0.362 -0.296 -2.025", "H -3.006 -0.097 1.678"], "intermediate 3": ["O -0.464 -1.650 -2.289", "Ge -1.167 -0.120 -1.767", "O -1.380 0.921 -3.186", "O -2.755 -0.271 -1.020", "O -0.106 0.670 -0.535", "Ge -0.339 0.791 1.641", "O 0.206 -0.922 1.561", "O 0.823 2.140 1.495", "O -2.054 1.111 1.180", "O -0.485 0.815 3.458", "O 2.396 0.218 -1.181", "O 1.438 -2.241 -0.451", "H 0.216 -1.977 -1.642", "H -0.631 0.867 -3.802", "H -2.720 0.195 -0.147", "H 0.293 -1.282 2.460", "H 0.935 2.435 0.578", "H -2.608 1.131 1.978", "H -0.595 1.717 3.798", "H 3.028 0.601 -0.553", "H 2.340 -0.737 -0.947", "H 0.872 0.567 -0.778", "H 1.746 -3.127 -0.206", "H 1.012 -1.852 0.354"], "saddle 5": ["O -0.415 -1.636 -2.308", "Ge -1.176 -0.126 -1.798", "O -1.503 0.838 -3.254", "O -2.741 -0.346 -1.012", "O -0.141 0.747 -0.617", "Ge -0.416 0.843 1.722", "O 0.177 -0.846 1.560", "O -0.712 0.959 3.502", "O -2.102 1.115 1.177", "O 0.769 2.157 1.531", "O 2.407 0.295 -1.214", "O 1.478 -2.156 -0.426", "H 0.264 -1.940 -1.651", "H -0.767 0.812 -3.888", "H -2.714 0.130 -0.145", "H 0.166 -1.279 2.430", "H 0.113 0.979 4.013", "H -2.694 1.197 1.943", "H 0.962 2.355 0.602", "H 3.021 0.700 -0.583", "H 2.346 -0.651 -0.949", "H 0.832 0.642 -0.845", "H 1.813 -3.025 -0.157", "H 1.031 -1.765 0.366"]}, "run_times": ["search by a learned potential (OrbMol-v2) plus a model of solvation (24 atoms): 823 s on 32 vCPUs (AMD EPYC).", "convergence of saddles, with the descents to their ends, by B3LYP-D4 in C-PCM water, in PySCF, 6 runs (24 atoms): 428 to 894 s each on 8 vCPUs (AMD EPYC, Intel Xeon).", "relaxation of the lowest candidates by B3LYP-D4 in C-PCM water, in PySCF, 6 runs (15 to 24 atoms): 310 to 674 s each on 8 vCPUs (AMD EPYC, Intel Xeon).", "vibrations by B3LYP-D4 in C-PCM water, in PySCF, 11 runs (15 to 24 atoms): 256 to 1,353 s each on 16 vCPUs (AMD EPYC, Intel Xeon).", "def2-TZVPD single points in PySCF, in four functionals in SMD water, and in ωB97M-V also in C-PCM and a vacuum, 11 runs (24 atoms): 419 to 738 s each on 8 vCPUs (AMD EPYC, Intel Xeon).", "search by a learned potential (OrbMol-v2) plus a model of solvation, 2 runs (9 to 15 atoms): 130 to 269 s each on 16 vCPUs (AMD EPYC).", "relaxation of the lowest candidates by B3LYP-D4 in C-PCM water, in PySCF, 3 runs (3 to 9 atoms): 17 to 86 s each on 4 vCPUs (AMD EPYC, Intel Xeon).", "vibrations by B3LYP-D4 in C-PCM water, in PySCF, 3 runs (3 to 9 atoms): 7 to 126 s each on 4 vCPUs (AMD EPYC, Intel Xeon).", "search by a learned potential (OrbMol-v2) plus a model of solvation, 2 runs (3 to 9 atoms): 10 to 198 s each on 4 vCPUs (AMD EPYC, Intel Xeon).", "def2-TZVPD single points in PySCF, in four functionals in SMD water, and in ωB97M-V also in C-PCM and a vacuum, 4 runs (3 to 15 atoms): 18 to 336 s each on 4 vCPUs (AMD EPYC)."]}